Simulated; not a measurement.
{"title": "Diffusion of Zn through W₂C, by W vacancies", "series": ["Guests in W₂C, on the W site", "Zn in conducting carbides, on a metal's site"], "method": "Plane-wave PAW DFT in our DFT code, in a neutral periodic cell of the ideal crystal, of fixed size, at 0 K, with no zero-point energy or spin–orbit coupling. The learned potential PET-OMat-S 1.0 proposed starting structures, and gives none of the values. r²SCAN relaxed them with quicker settings: a 2×2×2 k-mesh, a smearing of 0.2 eV, coarser grids, larger cores for a host's late metals, and plane waves that fade out around 390 eV. r²SCAN's energies are single points at those structures, on a 6×6×6 mesh (interpolated from a coarser one) with that cutoff at 390 eV and a search for lower electronic and magnetic states, and are extrapolated from a smearing of 0.1 eV to none. PBEsol, RPBE and optB86b-vdW gave single points on the coarse mesh, with spin only where r²SCAN has moments and with those structures stretched to each one's own lattice, and take r²SCAN's correction for the mesh.", "search": "The potential found 32 forms and tried 156 paths between them. r²SCAN then made 20 relaxations, screened the saddles that could matter by single points, and made 14 climbing-image elastic bands, from bent starts. No saddle's vibrations were calculated. The search allows one vacancy, within 5.3 Å of the guest, and at most one host atom on a wrong site, so it leaves out clusters of vacancies. This is diffusion through the perfect lattice, while in a real film grain boundaries are often much faster.", "definitions": "The migration barrier is the highest saddle of the lowest path found on which the guest can travel without end, over the defect's lowest form. The pair has to travel as a whole, so the vacancy must also get round the guest, or leave it and come back. A binding energy is positive where the two attract. The activation energies are the highest saddle over the lone guest on its site, with and without the cost of making the vacancy, and hold at low temperature while few guests are paired. But where a vacancy costs less than the binding energy, most guests on these sites are paired in equilibrium, so the one with equilibrium vacancies counts from the pair, and equals the migration barrier. Clusters aren't allowed for. A guest that prefers another sort of site has to pay that difference too. A removed host atom goes to a reservoir at either of two limits. Each is where the host meets that pure element (body-centred cubic W; diamond) or, if that comes first, where the other element's vacancies cost nothing. Each method has its own limits, which are named as in r²SCAN. These are outer bounds, which ignore antisites, the host's other compounds and any that the guest would form. A relaxation volume is by how much the defect would swell the crystal at a fixed shape (which the bulk modulus also assumes), and directions are on the conventional cell's three axes.", "known_errors": "Against measurements, the main method's activation energies with equilibrium vacancies, taken at a pure element's chemical potential or midway between the two and not at these records' narrower limits, were 51% off on average (2.25 eV, and at worst 101% too high, for Mo in MoSi₂) for 10 cases in TiC, ZrC, NbC, NiAl, MoSi₂, TiSi₂, CoSi₂ and TiN, and 9 were too high. That misses our mark for the values. The other functionals erred alike. The cell's size and the search's limits explain a part. The rest, which wasn't tested, is probably that real samples are off stoichiometry, and diffuse by clusters of defects or along boundaries. So diffusion in a real film may be many decades faster. The barrier wasn't checked apart from the other terms. In tests, a final mesh 1.6 times as dense moved 9 barriers by 0.01 eV on average (0.4% of their size, and 0.03 eV at most), and 21 vacancies' formation energies by 0.03 eV on average (1.4% of their size, and 0.13 eV at most). Cells of twice the size moved 14 barriers by 0.09 eV on average (3.0% of their size, and 0.39 eV at most), and 12 vacancies' formation energies by 0.07 eV on average (2.3% of their size, and 0.29 eV at most). VASP in our DFT code's place moved 7 barriers by 0.01 eV on average (0.3% of their size, and 0.02 eV at most), and 4 vacancies' formation energies by 0.01 eV on average (0.3% of their size, and 0.02 eV at most). The search can miss a lower path or form. Of 53 routes that a test searched again, twice as hard and with other potentials, 4 ended with a saddle or a resting form over 0.1 eV lower, and 2 with one that much higher, by up to 23% of the barrier. Binding energies are less sure in proportion. The denser mesh moved 7 of them by 0.03 eV on average (9% of their size, and 0.06 eV at most), and the larger cells moved 10 by 0.04 eV (10%, and 0.14 eV at most).", "host": {"name": "W₂C", "structure": "ε-Fe₂N type, a hexagonal metal with half its octahedral holes filled", "space_group": "P-31m (162)", "r²SCAN lattice constants, Å": [5.226, 5.226, 4.745], "r²SCAN bulk modulus, GPa": 352, "supercell": "108 sites, at least 11.48 Å from their images", "formation energy, eV per atom": {"r²SCAN": -0.03, "PBEsol": -0.08, "RPBE": -0.05, "optB86b-vdW": -0.07}, "r²SCAN mean Bader charges, e": {"W": 0.89, "C": -1.78}, "r²SCAN chemical potentials, in eV from the pure elements'": {"W-rich": {"W": 0.0, "C": -0.08}, "C-rich": {"W": -0.04, "C": 0.0}}}, "values": {"migration barrier, eV": {"r²SCAN": 2.92, "PBEsol": 2.79, "RPBE": 2.87, "optB86b-vdW": 2.76}, "vacancy's formation energy, eV": {"against pure W": {"r²SCAN": 1.42, "PBEsol": 1.89, "RPBE": 1.39, "optB86b-vdW": 1.73}, "W-rich": {"r²SCAN": 1.42, "PBEsol": 1.87, "RPBE": 1.37, "optB86b-vdW": 1.7}, "C-rich": {"r²SCAN": 1.38, "PBEsol": 1.76, "RPBE": 1.31, "optB86b-vdW": 1.63}}, "activation energy with equilibrium vacancies, eV": {"W-rich": {"r²SCAN": 4.14, "PBEsol": 4.57, "RPBE": 4.08, "optB86b-vdW": 4.33}, "C-rich": {"r²SCAN": 4.1, "PBEsol": 4.47, "RPBE": 4.02, "optB86b-vdW": 4.25}}, "binding energy of the lowest pair, eV": {"r²SCAN": 0.19, "PBEsol": 0.09, "RPBE": 0.16, "optB86b-vdW": 0.14}, "activation energy at a fixed concentration of vacancies, eV": {"r²SCAN": 2.72, "PBEsol": 2.7, "RPBE": 2.71, "optB86b-vdW": 2.62}, "r²SCAN binding energy of a pair 5.17 Å apart, partly with the quicker settings, eV": -0.01, "the path's highest hop that moves the guest": {"in which": "an atom of W moves 2.78 Å and the guest moves 1.36 Å", "its top over the lowest pair, eV": {"r²SCAN": 2.44, "PBEsol": 2.54, "RPBE": 2.43, "optB86b-vdW": 2.42}}, "directions": "That barrier is for travel along [0 0 1] or any equivalent. A vacancy that goes further than 5.3 Å from the guest wasn't tried, and might open more directions at that barrier.", "migration barrier in all three dimensions (an upper bound), eV": {"r²SCAN": 3.33, "PBEsol": 3.39, "RPBE": 3.27, "optB86b-vdW": 3.27}, "agreement": "r²SCAN, PBEsol, RPBE and optB86b-vdW put the migration barrier from 2.76 to 2.92 eV, a spread of 5% of r²SCAN's value."}, "rates": {"about": "Each is log₁₀ of a rate in s⁻¹, as ν exp(−E/kT) with that functional's energy. ν is 4.8 THz, the frequency in a sine-shaped well of the limiting hop's r²SCAN height, length and mass. That leaves out the entropy and the number of equivalent hops, which can add two or more decades, and an error of 0.1 eV is 0.75 decades at 400 °C.", "one pair's passages over the highest saddle": {"100 °C": {"r²SCAN": -26.7, "PBEsol": -25.0, "RPBE": -26.1, "optB86b-vdW": -24.6}, "400 °C": {"r²SCAN": -9.2, "PBEsol": -8.2, "RPBE": -8.8, "optB86b-vdW": -8.0}, "800 °C": {"r²SCAN": -1.0, "PBEsol": -0.4, "RPBE": -0.8, "optB86b-vdW": -0.3}}}, "the lowest form, in r²SCAN": {"form": "The guest lies off the sites, 1.52 Å from the nearest. Empty sites: W (1.5 Å from the guest), W (1.5 Å from the guest).", "guest's nearest atoms' distances, Å": {"C": [1.98], "W": [2.56, 2.56]}, "guest's Bader charge, e": 0.37, "guest's Bader volume, Å³": 12.9, "guest's moment, μB": 0.0, "relaxation volume, Å³": -2.4, "atoms around the guest (x y z from it, Å)": "C -1.71 -0.99 0.00; W 0.12 2.19 1.32; W 1.96 -1.00 -1.31; C 0.92 0.51 -2.36; C 0.91 0.54 2.36; W -2.55 0.54 1.09; W -0.81 -2.48 -1.09; W 1.81 1.97 -1.17; W 2.61 0.57 1.17; C -1.68 1.99 -2.31; C 0.88 -2.46 2.31"}, "the highest saddle, in r²SCAN": {"on a hop in which": "an atom of W moves 1.66 Å", "that atom's nearest atoms' distances, Å": {"C": [2.06, 2.1, 2.34, 2.65], "W": [2.66]}, "guest's nearest atoms' distances, Å": {"C": [2.15, 2.17, 2.26], "W": [2.63, 2.71, 2.75, 2.77]}, "guest's Bader charge, e": 0.45, "guest's Bader volume, Å³": 10.5, "guest's moment, μB": 0.0, "relaxation volume, Å³": -4.8, "atoms around the guest (x y z from it, Å)": "C 1.57 -0.31 -1.44; C -1.09 1.13 -1.49; C -1.11 -1.83 0.73; W 0.73 1.31 2.16; W -2.04 -1.43 -1.05; W 2.46 1.21 -0.27; W -0.23 2.74 -0.27; W -1.95 -0.37 1.98; W 0.62 -1.81 2.05; W 0.70 1.25 -2.59; W 2.47 -1.82 -0.29; W -2.84 1.28 -0.41; W 0.63 -1.74 -2.60; C 1.56 2.75 0.87; W -0.13 -3.43 -0.20"}, "path": {"about": "Energies here are r²SCAN's with the quicker settings, over form A, which is the lowest with the final ones. These hops can be repeated without end, and each round advances the guest by 4.75 Å along [0 0 1] on average.", "forms": {"A": {"energy, eV": 0.0, "form": "The guest lies off the sites, 1.52 Å from the nearest. Empty sites: W (1.5 Å from the guest), W (1.5 Å from the guest)."}, "B": {"energy, eV": 0.34, "form": "The guest is on a site of W, 0.24 Å from its centre. Empty site: W (3.1 Å from the guest)."}, "C": {"energy, eV": 2.57, "form": "The guest is on a site of W, 0.55 Å from its centre. Empty or shared sites: W (3.4 Å from the guest), W (3.4 Å from the guest). An atom of W (2.6 Å from the guest) lies off the sites, 2.07 Å from an atom of C."}, "D": {"energy, eV": 0.44, "form": "The guest is on a site of W, 0.3 Å from its centre. Empty site: W (3.1 Å from the guest)."}}, "hops": [{"from": "A", "to": "B", "in which": "an atom of W moves 2.78 Å and the guest moves 1.36 Å", "top, eV": 2.41}, {"from": "B", "to": "C", "in which": "an atom of W moves 1.71 Å", "top, eV": 2.67}, {"from": "C", "to": "D", "in which": "an atom of W moves 1.66 Å", "top, eV": 2.9}, {"from": "D", "to": "D", "in which": "the guest moves 3.27 Å", "top, eV": 0.77}, {"from": "D", "to": "C", "in which": "an atom of W moves 1.66 Å", "top, eV": 2.9}, {"from": "C", "to": "B", "in which": "an atom of W moves 1.71 Å", "top, eV": 2.67}, {"from": "B", "to": "A", "in which": "an atom of W moves 2.78 Å and the guest moves 1.36 Å", "top, eV": 2.41}]}, "run_times": ["r²SCAN relaxation of the perfect supercell, in our DFT code (108 atoms): 67 s on 16 vCPUs (AMD EPYC).", "r²SCAN single points at the full cutoff, on the fine mesh with a search for lower electronic states, and on the coarse mesh, in our DFT code, 2 runs (107 to 108 atoms): 390 to 398 s each on 32 vCPUs (AMD EPYC, Intel Xeon).", "single points in PBEsol, RPBE, optB86b-vdW, in our DFT code, 2 runs (107 to 108 atoms): 149 to 164 s each on 8 vCPUs (AMD EPYC).", "relaxations of a reference crystal or molecule in each functional, in our DFT code, 8 runs (1 to 9 atoms): 4 to 70 s each on 8 vCPUs (AMD EPYC).", "a search for forms and paths with the learned potential PET-OMat-S 1.0, which only proposes structures (107 atoms): 1,422 s on 8 vCPUs (AMD EPYC).", "a stretch of the search for the lowest path, which is many r²SCAN relaxations and elastic bands, in our DFT code (107 atoms): 281 s on one H100.", "r²SCAN single points at the full cutoff, on the fine mesh with a search for lower electronic states, and on the coarse mesh, in our DFT code, 7 runs (107 to 108 atoms): 28 to 43 s each on one H100.", "single points in PBEsol, RPBE, optB86b-vdW, in our DFT code, 2 runs (107 to 108 atoms): 10 to 29 s each on one H100.", "a search for single sites' forms with the learned potential PET-OMat-S 1.0, which only proposes structures, 2 runs (107 to 108 atoms): 47 to 412 s each on 4 vCPUs (AMD EPYC, Intel Xeon).", "r²SCAN relaxations of one site, in our DFT code, 2 runs (107 to 108 atoms): 148 to 577 s each on 8 vCPUs (AMD EPYC, Intel Xeon 6975P-C)."]}